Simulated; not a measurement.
{"formula": "MgAg", "space_group": "Pm-3m", "property": "surface energy and work function", "of": {"face": "(1 0 0)", "terminations": ["Mg, with Ag at 1.65 Å beneath it as cut", "Ag, with Mg at 1.65 Å beneath it as cut"]}, "method": {"name": "r²SCAN on a slab", "program": "dft", "known_error": "In our r²SCAN tests, work functions were 0.2 eV too low on average and up to 0.7 (37 faces of 16 crystals), and five elements' mean surface energies within 21% of measurement; compounds' are untested."}, "notes": ["The surface stress is rough: in our test on one face of a metal, it went from 0.8 to 1.9 N/m with the mesh and the thickness.", "The cut breaks 36.6 Mg–Ag (2.86 Å), 9.2 Ag–Ag (3.30 Å) and 9.2 Mg–Mg (3.30 Å) bonds per nm², for the two new faces together.", "The slab's two sides differ, so its energy and stress are their means, and any pair of numbers is in the order of the terminations.", "The slab is bare and stoichiometric. A learned potential (PET-OMat) chose its cut and starting positions, from which r²SCAN relaxed it, with its middle held. A reconstruction may have been missed, and no other thickness was tried."], "values": {"mean_surface_energy_J_per_m2": 1.1, "work_function_eV": [3.29, 4.08], "mean_tensile_surface_stress_averaged_over_directions_N_per_m": 0.7, "outer_atoms_move_out_from_slab_middle_A": [{"Mg": -0.1}, {"Ag": -0.11}]}, "structure": {"cell": {"a": 3.304}, "sites": [["Mg", "1a", 0, 0, 0], ["Ag", "1b", 0.5, 0.5, 0.5]], "relaxed_in": "r²SCAN", "starting_structure": "a measured one from the Crystallography Open Database", "slab": {"atoms": 10, "thickness_A": 16.5, "surface_cell": {"a": 3.3, "b": 3.3, "gamma": 90.0}}}, "ground_state": {"method": "r²SCAN", "program": "dft", "energy_above_hull_meV_per_atom": 0, "magnetic_order": "none"}, "notes_on_the_results": {"notes": ["Another cut of this face gives 1.22 J/m²."]}, "run_times": {"this_property": ["The learned potential PET-OMat, first guess at the structure, which DFT may not use (2 atoms): 9 s on 4 vCPUs (AMD EPYC).", "The learned potential PET-OMat, screening and relaxations of candidate slabs, 3 runs (at most 112 atoms): from 17 s (1 face) to 36 s (7 faces) on 16 vCPUs, summing to 73 s.", "r²SCAN relaxation in a fixed cell, 5 runs (cell with vacuum): from 10 s (10 atoms, 121 k-points, 4 steps) to 33 s (32 atoms, 40 k-points, 4 steps) on 16 vCPUs (AMD EPYC), summing to 86 s.", "r²SCAN single point, 3 runs (cell with vacuum): from 15 s (14 atoms, 204 k-points) to 27 s (32 atoms, 84 k-points) on 16 vCPUs (AMD EPYC), summing to 67 s.", "r²SCAN single point, 7 runs: from 10 s (2 atoms, 5,780 k-points) to 49 s (4 atoms, 2,856 k-points) on 4 vCPUs (AMD EPYC), summing to 2.9 min.", "Together these used 73 vCPU-minutes.", "These runs were for 5 cuts of its faces together."]}}